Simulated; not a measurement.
{"material": "amorphous Ga₀.₇Y₀.₃O₁.₅ on GaAs", "family": "amorphous insulators on silicon, germanium and other cubic channels", "design": {"channel": "GaAs", "host": "Ga", "guest": "Y", "share": 0.3, "nitrogen": 0}, "what": "one periodic stack of amorphous Ga₀.₇Y₀.₃O₁.₅ and GaAs(001), with two interfaces", "formula": "Ga90Y18As40O102", "method": "A stack is periodic, with two abrupt interfaces on GaAs(001), and has no native oxide, interlayer, hydrogen or fixed charge. Both of the channel's faces end in Ga. The insulator has just enough extra anions to take the electrons of the faces' cut bonds. The insulator was melted and quenched between the faces by the learned potential PET-MAD, with every mass set to 25 u, under restraints that keep the channel whole, its back bonds free of anions, the anions apart and the film unpolarised. Then r²SCAN relaxed it for up to about eight steps at one k-point, with the channel's inner planes held, and lined up the two sides by the potentials at their atoms. The insulator's edges are medians over 6 cells of the glass alone, which PET-MAD quenched and r²SCAN relaxed. They are from PBE0 with 1/ε∞ of exact exchange, in one snapshot of PET-MAD's zero-point and 300 K vibrations. The channel's edges are HSE06's at r²SCAN's lattice, with the valence edge raised as spin–orbit coupling raises r²SCAN's. The code is our DFT code, but for the channel's lattice and spin–orbit shift and the glass's ε∞, which are VASP's.", "check_against_measurements": {"summary": "This method failed its check, against internal photoemission from one group on 12 channels and photoemission from seven groups on silicon. Between channels, a change in the insulator's conduction edge over the channel's valence edge was 0.68 eV off (root mean square), where 0.5 was allowed and predicting no change gives 0.70. A change of insulator was 0.69 eV off for electrons, against 0.64, and 0.87 for holes, against 0.92. Without silica, both were about twice as far off as predicting no change. Against internal photoemission, the conduction edges of insulators other than silica lay 0.5 eV too low on silicon, on average, and 0.5 eV too high on germanium. Barriers for holes were 0.7 eV too high on average, and Al₂O₃'s and HfO₂'s on silicon 0.9 to 2.3 eV too high. Nine of the alloy channels weren't compared, SiGe among them. The channel's gap, which the barrier for electrons subtracts, is unchecked, as are the density, the permittivity and the bonds.", "properties": {}}, "caveats": ["The potential feels no long-range field, and it sets where the ions near the interface end up, and so the interface's dipole. Melting eight pairs again in r²SCAN moved their mean barriers by up to 0.7 eV, and the standard errors leave that out.", "A stack has a gap if r²SCAN gives it over 0.3 eV at its one k-point. The others are averaged in, and the mean is unsound if they are the majority.", "By our own rule, a cell is partly crystallised if its cations' strongest Bragg peak is over half a perfect crystal's. Glassy ones have 0.15 to 0.4 of it, and some lie between.", "The hybrid's gaps of these glasses can miss those of real films by about 2 eV either way. Silica's is 9.9 eV against a measured 8.9 (Afanas'ev and Stesmans, 2000)."], "this_stack": {"electron_barrier_ev": 0.618, "hole_barrier_ev": 3.361, "r2scan_gap_at_one_k_point_ev": 1.42}, "mean_of_all_stacks": {"electron_barrier_ev": 0.783, "hole_barrier_ev": 3.196, "percent_with_a_gap": 100.0}, "partly_crystallised": false, "strongest_bragg_peak_of_the_cations": 0.175, "mean_atom_of_the_channel_faces": {"bonds_to_insulator_anions": 1.938, "bonds_to_insulator_cations": 0.062, "bonds_along_the_face": 0.0, "share_with_under_four_bonds": 0.062}, "largest_force_left_ev_angstrom": 0.046, "quench_ps": 14.1, "structure_from_learned_potential": {"lattice_angstrom": [[11.336, 0.0, 0.0], [0.0, 11.336, 0.0], [0.0, 0.0, 33.547]], "sites_fractional": [["Ga", 0.0109, 0.9723, 0.4242], ["Ga", 0.2779, 0.2867, 0.4102], ["Ga", 0.0244, 0.542, 0.4231], ["Ga", 0.2385, 0.7384, 0.4186], ["Ga", 0.5091, 0.0288, 0.4285], ["Ga", 0.7202, 0.2224, 0.4204], ["Ga", 0.4819, 0.472, 0.4255], ["Ga", 0.7754, 0.7816, 0.4286], ["As", 0.1146, 0.3846, 0.3807], ["As", 0.3729, 0.1204, 0.38], ["As", 0.1278, 0.8696, 0.3756], ["As", 0.3843, 0.6229, 0.3825], ["As", 0.6201, 0.3705, 0.3791], ["As", 0.8826, 0.1187, 0.3856], ["As", 0.6246, 0.8836, 0.3858], ["As", 0.8714, 0.6345, 0.3825], ["Ga", 0.9962, 0.2472, 0.3396], ["Ga", 0.2496, 0.9996, 0.3365], ["Ga", 0.9953, 0.7474, 0.3367], ["Ga", 0.2532, 0.5041, 0.3388], ["Ga", 0.4986, 0.249, 0.3368], ["Ga", 0.7514, 0.0009, 0.3406], ["Ga", 0.5061, 0.7529, 0.3407], ["Ga", 0.749, 0.5004, 0.3397], ["As", 0.125, 0.125, 0.2957], ["As", 0.375, 0.375, 0.2957], ["As", 0.125, 0.625, 0.2957], ["As", 0.375, 0.875, 0.2957], ["As", 0.625, 0.125, 0.2957], ["As", 0.875, 0.375, 0.2957], ["As", 0.625, 0.625, 0.2957], ["As", 0.875, 0.875, 0.2957], ["Ga", 0.0, 0.0, 0.2534], ["Ga", 0.25, 0.25, 0.2534], ["Ga", 0.0, 0.5, 0.2534], ["Ga", 0.25, 0.75, 0.2534], ["Ga", 0.5, 0.0, 0.2534], ["Ga", 0.75, 0.25, 0.2534], ["Ga", 0.5, 0.5, 0.2534], ["Ga", 0.75, 0.75, 0.2534], ["As", 0.125, 0.375, 0.2112], ["As", 0.375, 0.125, 0.2112], ["As", 0.125, 0.875, 0.2112], ["As", 0.375, 0.625, 0.2112], ["As", 0.625, 0.375, 0.2112], ["As", 0.875, 0.125, 0.2112], ["As", 0.625, 0.875, 0.2112], ["As", 0.875, 0.625, 0.2112], ["Ga", 0.0, 0.25, 0.169], ["Ga", 0.25, 0.0, 0.169], ["Ga", 0.0, 0.75, 0.169], ["Ga", 0.25, 0.5, 0.169], ["Ga", 0.5, 0.25, 0.169], ["Ga", 0.75, 0.0, 0.169], ["Ga", 0.5, 0.75, 0.169], ["Ga", 0.75, 0.5, 0.169], ["As", 0.125, 0.125, 0.1267], ["As", 0.375, 0.375, 0.1267], ["As", 0.125, 0.625, 0.1267], ["As", 0.375, 0.875, 0.1267], ["As", 0.625, 0.125, 0.1267], ["As", 0.875, 0.375, 0.1267], ["As", 0.625, 0.625, 0.1267], ["As", 0.875, 0.875, 0.1267], ["Ga", 0.9947, 0.0047, 0.0806], ["Ga", 0.2501, 0.2473, 0.0865], ["Ga", 0.0031, 0.4995, 0.0853], ["Ga", 0.2455, 0.7539, 0.0816], ["Ga", 0.5063, 0.9953, 0.0858], ["Ga", 0.7506, 0.2508, 0.0816], ["Ga", 0.4995, 0.5076, 0.0834], ["Ga", 0.7504, 0.755, 0.0812], ["As", 0.1233, 0.3651, 0.0443], ["As", 0.39, 0.131, 0.0477], ["As", 0.1318, 0.8946, 0.0378], ["As", 0.3755, 0.6298, 0.0381], ["As", 0.632, 0.3906, 0.042], ["As", 0.8683, 0.1281, 0.0334], ["As", 0.6223, 0.8897, 0.0357], ["As", 0.899, 0.6379, 0.0417], ["Ga", 0.9833, 0.2768, 0.9939], ["Ga", 0.2832, 0.0179, 0.9996], ["Ga", 0.042, 0.7462, 0.9944], ["Ga", 0.284, 0.4549, 0.0067], ["Ga", 0.5083, 0.2537, 0.0032], ["Ga", 0.7061, 0.0502, 0.9857], ["Ga", 0.463, 0.7965, 0.9961], ["Ga", 0.7871, 0.5008, 0.0032], ["O", 0.9745, 0.2183, 0.7567], ["O", 0.1053, 0.6086, 0.6807], ["O", 0.9248, 0.42, 0.6553], ["Ga", 0.6444, 0.3814, 0.4995], ["O", 0.9115, 0.5999, 0.5575], ["O", 0.7868, 0.2906, 0.8055], ["O", 0.0366, 0.4361, 0.7433], ["Ga", 0.5399, 0.0827, 0.5192], ["O", 0.8949, 0.6855, 0.7203], ["Y", 0.9802, 0.4954, 0.8583], ["O", 0.1128, 0.848, 0.684], ["O", 0.7248, 0.653, 0.5933], ["O", 0.3888, 0.4709, 0.83], ["Y", 0.958, 0.2716, 0.6132], ["Ga", 0.4822, 0.2293, 0.6628], ["Ga", 0.4651, 0.7028, 0.906], ["O", 0.76, 0.0936, 0.7444], ["O", 0.5654, 0.365, 0.8846], ["Ga", 0.2706, 0.4308, 0.6505], ["O", 0.6723, 0.9827, 0.5268], ["O", 0.1011, 0.8471, 0.88], ["Ga", 0.7738, 0.0657, 0.8961], ["Y", 0.7329, 0.6344, 0.8367], ["Ga", 0.2516, 0.4837, 0.5531], ["Y", 0.4108, 0.8688, 0.586], ["Y", 0.7003, 0.6674, 0.7309], ["O", 0.8679, 0.6946, 0.8788], ["Y", 0.18, 0.255, 0.7406], ["Ga", 0.196, 0.243, 0.8563], ["O", 0.8177, 0.1562, 0.5791], ["O", 0.9029, 0.8712, 0.4513], ["O", 0.0681, 0.2369, 0.9473], ["O", 0.3799, 0.3349, 0.9805], ["O", 0.6222, 0.8288, 0.7147], ["Ga", 0.8651, 0.1847, 0.7163], ["O", 0.6035, 0.2384, 0.5286], ["O", 0.5504, 0.8126, 0.6283], ["Y", 0.7242, 0.4059, 0.6647], ["Y", 0.5847, 0.1759, 0.7414], ["Ga", 0.7723, 0.5134, 0.5666], ["O", 0.0862, 0.5992, 0.9009], ["O", 0.6962, 0.0821, 0.8478], ["Ga", 0.1653, 0.9169, 0.637], ["Ga", 0.9869, 0.8768, 0.5016], ["O", 0.1589, 0.7713, 0.7586], ["O", 0.7251, 0.5523, 0.9552], ["Y", 0.2352, 0.7426, 0.8353], ["O", 0.1066, 0.9668, 0.4702], ["Ga", 0.6961, 0.2602, 0.575], ["Ga", 0.8832, 0.3759, 0.7687], ["O", 0.4705, 0.5592, 0.6111], ["Y", 0.5086, 0.8517, 0.7677], ["O", 0.219, 0.9315, 0.8182], ["Ga", 0.5374, 0.1017, 0.8335], ["O", 0.3382, 0.5409, 0.6836], ["Ga", 0.2721, 0.9739, 0.493], ["O", 0.5298, 0.0348, 0.7828], ["O", 0.5821, 0.296, 0.6149], ["O", 0.197, 0.4377, 0.9591], ["Ga", 0.1447, 0.9369, 0.7686], ["O", 0.7352, 0.9678, 0.9373], ["O", 0.3369, 0.609, 0.5274], ["Ga", 0.8166, 0.0034, 0.5564], ["Y", 0.2639, 0.7276, 0.704], ["O", 0.5416, 0.7411, 0.9527], ["Y", 0.2932, 0.1815, 0.578], ["O", 0.1967, 0.5138, 0.6074], ["Ga", 0.9923, 0.1918, 0.9], ["O", 0.6213, 0.4987, 0.8078], ["Y", 0.7332, 0.7326, 0.9335], ["Ga", 0.9632, 0.7771, 0.6823], ["Ga", 0.4148, 0.4259, 0.8843], ["O", 0.3601, 0.3645, 0.5576], ["O", 0.7854, 0.446, 0.8708], ["O", 0.1212, 0.4717, 0.5251], ["O", 0.9463, 0.5082, 0.471], ["O", 0.5949, 0.4798, 0.5491], ["O", 0.964, 0.0156, 0.5314], ["O", 0.4465, 0.0547, 0.565], ["O", 0.0441, 0.3079, 0.8625], ["O", 0.249, 0.2502, 0.8055], ["O", 0.1786, 0.6917, 0.9716], ["Ga", 0.4853, 0.412, 0.5905], ["O", 0.3716, 0.8811, 0.7169], ["Ga", 0.0658, 0.1495, 0.5247], ["O", 0.3021, 0.0092, 0.6406], ["O", 0.6093, 0.6847, 0.8818], ["O", 0.3636, 0.3064, 0.6322], ["O", 0.9286, 0.0562, 0.8694], ["O", 0.077, 0.7386, 0.5151], ["O", 0.367, 0.5641, 0.9106], ["Ga", 0.8616, 0.745, 0.5855], ["O", 0.5344, 0.2594, 0.8066], ["O", 0.3669, 0.9064, 0.9709], ["O", 0.1037, 0.6013, 0.8218], ["Ga", 0.3885, 0.3345, 0.7998], ["O", 0.7855, 0.382, 0.6006], ["O", 0.8785, 0.5258, 0.7958], ["O", 0.1868, 0.0545, 0.7321], ["O", 0.895, 0.1543, 0.6634], ["O", 0.2263, 0.1123, 0.5198], ["O", 0.3458, 0.3786, 0.7492], ["O", 0.141, 0.6329, 0.4429], ["O", 0.4004, 0.718, 0.8016], ["O", 0.1565, 0.344, 0.6779], ["O", 0.8312, 0.2107, 0.9136], ["Y", 0.6632, 0.9313, 0.6649], ["O", 0.101, 0.2309, 0.5733], ["Ga", 0.4444, 0.4647, 0.7162], ["O", 0.934, 0.7719, 0.9534], ["O", 0.7927, 0.3997, 0.5265], ["Y", 0.8535, 0.1055, 0.8037], ["Ga", 0.211, 0.5809, 0.9345], ["Ga", 0.8975, 0.3568, 0.486], ["Ga", 0.9147, 0.0004, 0.6411], ["Ga", 0.04, 0.4577, 0.6888], ["O", 0.2968, 0.8144, 0.4634], ["O", 0.9791, 0.7324, 0.6251], ["Ga", 0.0038, 0.7423, 0.905], ["O", 0.8601, 0.9044, 0.6808], ["O", 0.3723, 0.3651, 0.4421], ["O", 0.2802, 0.8706, 0.5377], ["O", 0.2403, 0.7727, 0.6215], ["O", 0.2715, 0.1145, 0.9546], ["Ga", 0.5915, 0.6544, 0.6276], ["O", 0.5486, 0.5032, 0.4762], ["O", 0.5933, 0.1106, 0.6747], ["Ga", 0.5054, 0.6002, 0.5218], ["O", 0.6199, 0.1846, 0.9697], ["O", 0.6906, 0.736, 0.471], ["Y", 0.3124, 0.9812, 0.905], ["Ga", 0.1266, 0.6532, 0.6261], ["O", 0.352, 0.7977, 0.886], ["O", 0.004, 0.9781, 0.7961], ["O", 0.4352, 0.0198, 0.4794], ["O", 0.3877, 0.1683, 0.707], ["O", 0.4327, 0.0728, 0.8708], ["Ga", 0.2432, 0.2756, 0.9474], ["O", 0.8403, 0.8254, 0.5362], ["O", 0.5408, 0.7526, 0.5381], ["Ga", 0.6674, 0.3669, 0.8365], ["O", 0.2944, 0.3141, 0.8938], ["Ga", 0.0149, 0.5843, 0.5154], ["O", 0.6653, 0.5831, 0.6711], ["Ga", 0.2441, 0.7359, 0.5086], ["Ga", 0.0737, 0.9779, 0.8481], ["Y", 0.723, 0.3681, 0.9281], ["O", 0.7929, 0.3371, 0.7221], ["Ga", 0.3193, 0.0241, 0.6982], ["O", 0.8047, 0.9239, 0.606], ["Ga", 0.678, 0.8182, 0.5163], ["O", 0.0542, 0.0122, 0.6162], ["O", 0.1517, 0.0995, 0.878], ["Y", 0.0275, 0.6216, 0.765], ["O", 0.508, 0.5885, 0.7429], ["O", 0.5482, 0.3497, 0.6969], ["Ga", 0.4845, 0.5821, 0.7987], ["O", 0.6571, 0.739, 0.7896], ["O", 0.868, 0.3794, 0.9767], ["O", 0.6205, 0.1274, 0.4481], ["O", 0.9952, 0.2354, 0.4859], ["O", 0.7543, 0.3341, 0.4584]]}, "structure_after_r2scan": {"lattice_angstrom": [[11.336, 0.0, 0.0], [0.0, 11.336, 0.0], [0.0, 0.0, 33.547]], "sites_fractional": [["Ga", 0.0039, 0.9679, 0.4242], ["Ga", 0.2744, 0.2834, 0.4112], ["Ga", 0.0246, 0.5388, 0.4242], ["Ga", 0.2358, 0.734, 0.418], ["Ga", 0.5031, 0.0238, 0.4279], ["Ga", 0.7132, 0.2154, 0.4205], ["Ga", 0.4784, 0.4686, 0.4251], ["Ga", 0.7687, 0.777, 0.4276], ["As", 0.1131, 0.3827, 0.3812], ["As", 0.3699, 0.1193, 0.3799], ["As", 0.1251, 0.8675, 0.3761], ["As", 0.3829, 0.6207, 0.3825], ["As", 0.6182, 0.3679, 0.3794], ["As", 0.8795, 0.117, 0.3863], ["As", 0.6218, 0.882, 0.3853], ["As", 0.8708, 0.6316, 0.3832], ["Ga", 0.9946, 0.2457, 0.3396], ["Ga", 0.2475, 0.9975, 0.3364], ["Ga", 0.9934, 0.7452, 0.3368], ["Ga", 0.2518, 0.502, 0.3387], ["Ga", 0.4967, 0.2478, 0.3367], ["Ga", 0.7501, 0.9998, 0.3403], ["Ga", 0.5043, 0.7517, 0.3401], ["Ga", 0.7484, 0.4986, 0.3397], ["As", 0.125, 0.125, 0.2957], ["As", 0.375, 0.375, 0.2957], ["As", 0.125, 0.625, 0.2957], ["As", 0.375, 0.875, 0.2957], ["As", 0.625, 0.125, 0.2957], ["As", 0.875, 0.375, 0.2957], ["As", 0.625, 0.625, 0.2957], ["As", 0.875, 0.875, 0.2957], ["Ga", 0.0, 0.0, 0.2534], ["Ga", 0.25, 0.25, 0.2534], ["Ga", 0.0, 0.5, 0.2534], ["Ga", 0.25, 0.75, 0.2534], ["Ga", 0.5, 0.0, 0.2534], ["Ga", 0.75, 0.25, 0.2534], ["Ga", 0.5, 0.5, 0.2534], ["Ga", 0.75, 0.75, 0.2534], ["As", 0.125, 0.375, 0.2112], ["As", 0.375, 0.125, 0.2112], ["As", 0.125, 0.875, 0.2112], ["As", 0.375, 0.625, 0.2112], ["As", 0.625, 0.375, 0.2112], ["As", 0.875, 0.125, 0.2112], ["As", 0.625, 0.875, 0.2112], ["As", 0.875, 0.625, 0.2112], ["Ga", 0.0, 0.25, 0.169], ["Ga", 0.25, 0.0, 0.169], ["Ga", 0.0, 0.75, 0.169], ["Ga", 0.25, 0.5, 0.169], ["Ga", 0.5, 0.25, 0.169], ["Ga", 0.75, 0.0, 0.169], ["Ga", 0.5, 0.75, 0.169], ["Ga", 0.75, 0.5, 0.169], ["As", 0.125, 0.125, 0.1267], ["As", 0.375, 0.375, 0.1267], ["As", 0.125, 0.625, 0.1267], ["As", 0.375, 0.875, 0.1267], ["As", 0.625, 0.125, 0.1267], ["As", 0.875, 0.375, 0.1267], ["As", 0.625, 0.625, 0.1267], ["As", 0.875, 0.875, 0.1267], ["Ga", 0.9958, 0.0021, 0.081], ["Ga", 0.2507, 0.246, 0.0866], ["Ga", 0.0037, 0.4978, 0.0856], ["Ga", 0.2468, 0.7511, 0.0817], ["Ga", 0.5078, 0.9934, 0.086], ["Ga", 0.7515, 0.2484, 0.082], ["Ga", 0.4997, 0.5063, 0.0837], ["Ga", 0.7509, 0.7535, 0.0817], ["As", 0.1212, 0.3614, 0.0445], ["As", 0.3883, 0.1268, 0.0482], ["As", 0.131, 0.8889, 0.038], ["As", 0.374, 0.6239, 0.0382], ["As", 0.6306, 0.3859, 0.0427], ["As", 0.8673, 0.1223, 0.0344], ["As", 0.6233, 0.8849, 0.0362], ["As", 0.8965, 0.6339, 0.0423], ["Ga", 0.9819, 0.2693, 0.9951], ["Ga", 0.2823, 0.0102, 0.001], ["Ga", 0.0401, 0.7367, 0.9958], ["Ga", 0.282, 0.448, 0.0066], ["Ga", 0.5074, 0.2478, 0.0044], ["Ga", 0.7057, 0.0431, 0.9868], ["Ga", 0.4634, 0.7888, 0.9975], ["Ga", 0.7853, 0.4938, 0.0046], ["O", 0.9639, 0.2061, 0.7573], ["O", 0.0917, 0.5948, 0.6801], ["O", 0.9155, 0.4001, 0.6563], ["Ga", 0.6355, 0.3735, 0.4994], ["O", 0.8979, 0.593, 0.5579], ["O", 0.7829, 0.278, 0.808], ["O", 0.0294, 0.4224, 0.7435], ["Ga", 0.5302, 0.0762, 0.5177], ["O", 0.8841, 0.6735, 0.7209], ["Y", 0.9781, 0.4889, 0.8592], ["O", 0.0963, 0.8386, 0.6837], ["O", 0.7121, 0.6412, 0.5948], ["O", 0.3828, 0.4521, 0.8316], ["Y", 0.9462, 0.2547, 0.6129], ["Ga", 0.4699, 0.2165, 0.663], ["Ga", 0.4657, 0.6922, 0.9075], ["O", 0.7473, 0.0847, 0.7453], ["O", 0.5651, 0.3504, 0.8861], ["Ga", 0.2632, 0.4202, 0.6507], ["O", 0.6597, 0.974, 0.5268], ["O", 0.0985, 0.8423, 0.8824], ["Ga", 0.772, 0.055, 0.8967], ["Y", 0.7302, 0.6253, 0.8374], ["Ga", 0.2424, 0.4766, 0.5533], ["Y", 0.402, 0.8587, 0.5833], ["Y", 0.6911, 0.6537, 0.7315], ["O", 0.8703, 0.6796, 0.8793], ["Y", 0.1744, 0.2399, 0.7406], ["Ga", 0.1913, 0.2327, 0.8575], ["O", 0.8046, 0.1434, 0.5795], ["O", 0.895, 0.8668, 0.4509], ["O", 0.0652, 0.2269, 0.9484], ["O", 0.3774, 0.327, 0.9816], ["O", 0.6093, 0.8133, 0.7153], ["Ga", 0.852, 0.1759, 0.7169], ["O", 0.5926, 0.2312, 0.5287], ["O", 0.5329, 0.7969, 0.6288], ["Y", 0.7139, 0.3918, 0.6649], ["Y", 0.5692, 0.1579, 0.742], ["Ga", 0.7617, 0.5033, 0.5674], ["O", 0.0983, 0.5979, 0.8982], ["O", 0.6915, 0.0653, 0.8485], ["Ga", 0.1496, 0.9061, 0.6363], ["Ga", 0.9771, 0.8696, 0.5009], ["O", 0.15, 0.7566, 0.7558], ["O", 0.7236, 0.5438, 0.9564], ["Y", 0.2281, 0.7259, 0.8392], ["O", 0.098, 0.9597, 0.4708], ["Ga", 0.6847, 0.2491, 0.5751], ["Ga", 0.8755, 0.3632, 0.7698], ["O", 0.4579, 0.5413, 0.6143], ["Y", 0.4962, 0.8329, 0.7686], ["O", 0.2118, 0.911, 0.818], ["Ga", 0.5325, 0.0852, 0.8339], ["O", 0.3261, 0.5278, 0.686], ["Ga", 0.2641, 0.9639, 0.4924], ["O", 0.5214, 0.0154, 0.7835], ["O", 0.571, 0.2827, 0.615], ["O", 0.1948, 0.4293, 0.9589], ["Ga", 0.1365, 0.9191, 0.7685], ["O", 0.7355, 0.9584, 0.9387], ["O", 0.327, 0.602, 0.5278], ["Ga", 0.805, 0.9917, 0.556], ["Y", 0.2512, 0.7178, 0.7005], ["O", 0.5421, 0.7328, 0.9541], ["Y", 0.2837, 0.1723, 0.577], ["O", 0.1884, 0.5033, 0.608], ["Ga", 0.9881, 0.183, 0.9011], ["O", 0.6159, 0.4878, 0.8117], ["Y", 0.7327, 0.7232, 0.9348], ["Ga", 0.949, 0.7646, 0.6821], ["Ga", 0.4141, 0.4107, 0.8857], ["O", 0.3485, 0.3551, 0.5578], ["O", 0.7843, 0.4368, 0.8728], ["O", 0.1077, 0.4673, 0.5279], ["O", 0.9399, 0.5015, 0.4709], ["O", 0.5826, 0.4716, 0.55], ["O", 0.9536, 0.0061, 0.5318], ["O", 0.4365, 0.0451, 0.564], ["O", 0.0419, 0.3012, 0.8648], ["O", 0.2403, 0.2348, 0.8061], ["O", 0.1759, 0.679, 0.9735], ["Ga", 0.4754, 0.3994, 0.5903], ["O", 0.3605, 0.8675, 0.7171], ["Ga", 0.0568, 0.1387, 0.5241], ["O", 0.2875, 0.9955, 0.641], ["O", 0.6102, 0.6788, 0.883], ["O", 0.3526, 0.2932, 0.6325], ["O", 0.9252, 0.048, 0.8699], ["O", 0.064, 0.7317, 0.5155], ["O", 0.3718, 0.5503, 0.9123], ["Ga", 0.8461, 0.7365, 0.5854], ["O", 0.5258, 0.2408, 0.8072], ["O", 0.3664, 0.8982, 0.9728], ["O", 0.0966, 0.5913, 0.8207], ["Ga", 0.3811, 0.3164, 0.8009], ["O", 0.7743, 0.37, 0.6008], ["O", 0.8727, 0.5133, 0.7965], ["O", 0.1774, 0.0404, 0.7333], ["O", 0.8754, 0.1422, 0.6639], ["O", 0.2175, 0.1021, 0.5196], ["O", 0.3402, 0.3621, 0.7505], ["O", 0.142, 0.6289, 0.4454], ["O", 0.394, 0.6997, 0.8053], ["O", 0.1512, 0.3311, 0.6787], ["O", 0.8274, 0.1997, 0.9155], ["Y", 0.6456, 0.916, 0.665], ["O", 0.0911, 0.2177, 0.5734], ["Ga", 0.4358, 0.4507, 0.7171], ["O", 0.9326, 0.7595, 0.9542], ["O", 0.7829, 0.3935, 0.5266], ["Y", 0.8449, 0.0905, 0.8036], ["Ga", 0.2141, 0.5733, 0.9351], ["Ga", 0.8882, 0.3506, 0.4858], ["Ga", 0.8963, 0.9884, 0.6422], ["Ga", 0.0322, 0.4414, 0.6888], ["O", 0.2919, 0.809, 0.4635], ["O", 0.9638, 0.7199, 0.6252], ["Ga", 0.0037, 0.7332, 0.906], ["O", 0.8426, 0.8892, 0.681], ["O", 0.3698, 0.3623, 0.4426], ["O", 0.2672, 0.8588, 0.5374], ["O", 0.224, 0.7598, 0.6226], ["O", 0.2687, 0.105, 0.9557], ["Ga", 0.5782, 0.6402, 0.6285], ["O", 0.5432, 0.4977, 0.4766], ["O", 0.578, 0.0951, 0.6751], ["Ga", 0.4954, 0.5914, 0.5211], ["O", 0.6211, 0.179, 0.9715], ["O", 0.681, 0.7303, 0.4696], ["Y", 0.3072, 0.9686, 0.9069], ["Ga", 0.1103, 0.6396, 0.6254], ["O", 0.3453, 0.7826, 0.8897], ["O", 0.9978, 0.9655, 0.797], ["O", 0.4259, 0.0132, 0.4787], ["O", 0.3742, 0.1545, 0.7073], ["O", 0.4293, 0.0544, 0.8717], ["Ga", 0.2408, 0.2661, 0.9484], ["O", 0.8267, 0.8173, 0.5361], ["O", 0.5311, 0.7435, 0.5379], ["Ga", 0.6683, 0.3571, 0.8392], ["O", 0.2933, 0.3, 0.8947], ["Ga", 0.0015, 0.5781, 0.5159], ["O", 0.6538, 0.569, 0.6719], ["Ga", 0.2304, 0.7249, 0.5063], ["Ga", 0.0709, 0.9681, 0.8483], ["Y", 0.7212, 0.3577, 0.9305], ["O", 0.7821, 0.3291, 0.7236], ["Ga", 0.3066, 0.01, 0.6982], ["O", 0.7905, 0.9115, 0.6059], ["Ga", 0.666, 0.8107, 0.5148], ["O", 0.0368, 0.0047, 0.6183], ["O", 0.1493, 0.0881, 0.8784], ["Y", 0.0209, 0.608, 0.7639], ["O", 0.5033, 0.5697, 0.7453], ["O", 0.5377, 0.3346, 0.6972], ["Ga", 0.4763, 0.5636, 0.8006], ["O", 0.6507, 0.7266, 0.7901], ["O", 0.8674, 0.3729, 0.9784], ["O", 0.6133, 0.1214, 0.4491], ["O", 0.9851, 0.2284, 0.4868], ["O", 0.7456, 0.3261, 0.459]]}, "definitions": "The barrier for holes is the channel's valence edge less the insulator's, and that for electrons is the insulator's conduction edge less the channel's. By our own rule, the glass's valence edge passes over one filled level for every 20 anions, which in oxides usually puts it 0.2 to 0.7 eV under the highest, and with nitrogen can put it further. Its conduction edge passes over up to as many empty levels that are spread over fewer than ten atoms.", "run_times": ["r²SCAN and HSE06 on the channel's crystal in our DFT code (8 atoms): 46 s on 16 vCPUs (Intel Xeon).", "melt, quench and vibrations of the glass with PET-MAD, 6 runs (115 atoms): 2,493 to 2,581 s each on 4 vCPUs (AMD EPYC).", "r²SCAN relaxation of the glass in our DFT code, 6 runs (115 atoms): 159 to 598 s each on 16 vCPUs (AMD EPYC, Intel Xeon).", "levels of the glass in our DFT code, once with HSE06 and twice with dielectric-dependent PBE0, 6 runs (115 atoms): 374 to 650 s each on 16 vCPUs (AMD EPYC).", "melt and quench of the insulator on the channel with PET-MAD, 10 runs (250 atoms): 630 to 1,805 s each on 16 vCPUs (AMD EPYC, Intel Xeon).", "r²SCAN relaxation of the stack in our DFT code, 10 runs (250 atoms): 332 to 752 s each on 16 vCPUs (AMD EPYC, Intel Xeon)."]}